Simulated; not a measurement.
{"formula": "BaMgBiSb", "space_group": "I4/mmm", "property": "electric field gradients and quadrupole couplings", "method": {"name": "r²SCAN+rVV10", "program": "dft", "known_error": "In our tests on 74 crystals, 83 quadrupole couplings of various elements lay typically 10% from the measured ones, and within 25% four times in five, though small ones can be far off."}, "notes": ["The gradients are for atoms at rest. Vzz is the tensor's principal value of largest size. A coupling is the size of eQVzz/h, for the isotope's tabulated quadrupole moment Q (Stone, IAEA, INDC(NDS)-0833, 2021, and for Bi arXiv:2503.19488). The gradients are calculated with harder PAW data than usual, which can change the gradients at elements other than Bi by about a tenth.", "Spin–orbit coupling is left out, which can move the gradients at and beside Bi and Sb. In our tests it moved some heavy elements' by next to nothing, and Bi's in Bi₂Se₃ by over half."], "caution": "Some of these results are doubtful; see the notes after them.", "structure": {"cell": {"a": 4.59, "c": 25.017}, "sites": [["Ba", "4e", 0, 0, 0.1095], ["Mg", "4d", 0, 0.5, 0.25], ["Bi", "4e", 0, 0, 0.3234], ["Sb", "4c", 0, 0.5, 0]], "relaxed_in": "r²SCAN+rVV10", "starting_structure": "a calculated one from the Open Quantum Materials Database"}, "values": {"sites": {"Ba": {"Vzz_1e21_V_per_m2": -0.23, "asymmetry": 0.0, "isotope": "137Ba", "quadrupole_coupling_size_MHz": 1.34, "highest_NQR_line_MHz": 0.669}, "Mg": {"Vzz_1e21_V_per_m2": 0.0}, "Bi": {"Vzz_1e21_V_per_m2": 13.0, "asymmetry": 0.0, "Vzz_axis": "along c", "isotope": "209Bi", "quadrupole_coupling_size_MHz": 132, "highest_NQR_line_MHz": 22.0}, "Sb": {"Vzz_1e21_V_per_m2": -59.0, "asymmetry": 0.23, "isotope": "121Sb", "quadrupole_coupling_size_MHz": 774, "highest_NQR_line_MHz": 230}}}, "ground_state": {"method": "r²SCAN+rVV10", "program": "dft", "energy_above_hull_meV_per_atom": 85, "magnetic_order": "none"}, "notes_on_the_results": {"notes": ["By Löwdin's projections, Bi's p orbital along the axis of Vzz holds 1.49 electrons, and the two across it 1.49 each on average. These counts move charge from anions to cations, so they compare only between sites with like neighbours, and to about 0.03 electron. In our tests an imbalance of under 0.2 electron followed the gradient poorly.", "At Mg, Vzz is under 0.005 in size, and is counted as zero.", "At Ba and Sb, a coarser mesh of k-points may change the gradient by up to a quarter, or by 0.04 × 10²¹ V/m² where it is small.", "The remaining notes are on the crystal's structure and ground state.", "The crystal lies 85 meV per atom above another structure of this formula, one from OQMD in space group I4/mmm too but with its atoms arranged differently.", "Spin–orbit coupling takes the ground state's density of states at the Fermi level from 0.18 to 0.10 per eV per atom."]}, "run_times": {"this_property": ["r²SCAN+rVV10 single point with electric field gradients, 2 runs (8 atoms, 800 eV cutoff): 40 s (800 k-points) and 71 s (1,600 k-points) on 16 vCPUs (Intel Xeon).", "r²SCAN+rVV10 single point (8 atoms, 324 k-points): 49 s on 4 vCPUs (Intel Xeon).", "Together these used 33 vCPU-minutes."]}}